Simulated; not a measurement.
{"formula": "SrIr2As2", "space_group": "I4/mmm", "property": "surface energy and work function", "of": {"face": "(0 0 1)", "terminations": ["As, with 2 Ir at 1.39 Å beneath it as cut", "Sr, with As at 1.68 Å beneath it as cut"]}, "method": {"name": "r²SCAN on a slab", "program": "dft", "known_error": "In our r²SCAN tests, work functions were 0.2 eV too low on average and up to 0.7 (37 faces of 16 crystals), and five elements' mean surface energies within 21% of measurement; compounds' are untested."}, "notes": ["Those differ slightly, which adds to the error of any difference between the runs, and can by itself fail a check.", "The surface stress is rough: in our test on one face of a metal, it went from 0.8 to 1.9 N/m with the mesh and the thickness.", "The cut breaks 24.3 Sr–As (3.32 Å) bonds per nm², for the two new faces together.", "The slab's two sides differ, so its energy and stress are their means, and any pair of numbers is in the order of the terminations.", "The slab is bare and stoichiometric. A learned potential (PET-OMat) chose its cut and starting positions, from which r²SCAN relaxed it, with its middle held. A reconstruction may have been missed, and no other thickness was tried.", "The values leave out spin–orbit coupling."], "structure": {"cell": {"a": 4.056, "c": 12.282}, "sites": [["Sr", "2a", 0, 0, 0], ["Ir", "4d", 0, 0.5, 0.25], ["As", "4e", 0, 0, 0.3634]], "relaxed_in": "r²SCAN", "starting_structure": "a calculated one from the Materials Cloud three-dimensional crystals database, as copied in the data set Massive Atomic Diversity", "slab": {"atoms": 15, "thickness_A": 18.4, "surface_cell": {"a": 4.06, "b": 4.06, "gamma": 90.0}}}, "values": {"mean_surface_energy_J_per_m2": 0.65, "work_function_eV": [4.42, 3.0], "mean_tensile_surface_stress_averaged_over_directions_N_per_m": 0.5, "outer_atoms_move_out_from_slab_middle_A": [{"As": 0.02}, {"Sr": -0.36}]}, "ground_state": {"method": "r²SCAN", "program": "dft", "energy_above_hull_meV_per_atom": 29, "magnetic_order": "none"}, "notes_on_the_results": {"notes": ["Another cut of this face gives 0.63 J/m².", "The remaining notes are on the crystal's structure and ground state.", "The crystal lies 29 meV per atom above another structure of this formula, one built by analogy with a form of SrIr₂P₂, in space group P3_221."]}, "run_times": {"this_property": ["The learned potential PET-OMat, first guess at the structure, which DFT may not use (5 atoms): 11 s on 4 vCPUs (AMD EPYC).", "The learned potential PET-OMat, screening and relaxations of candidate slabs, 3 runs (at most 112 atoms): from 31 s (1 face) to 1.9 min (12 faces) on 16 vCPUs, summing to 3.9 min.", "r²SCAN relaxation in a fixed cell, 5 runs (cell with vacuum): from 19 s (15 atoms, 81 k-points, 4 steps) to 77 s (25 atoms, 45 k-points, 6 steps) on 16 vCPUs (AMD EPYC), summing to 4.8 min.", "r²SCAN single point, 6 runs: from 20 s (10 atoms, 1,100 k-points) to 81 s (40 atoms, 70 k-points, cell with vacuum) on 16 vCPUs (AMD EPYC), summing to 4.5 min.", "r²SCAN single point, 3 runs (5 atoms): from 36 s (2,156 k-points) to 72 s (2,254 k-points) on 4 vCPUs (AMD EPYC), summing to 2.9 min.", "r²SCAN single point (30 atoms, 100 k-points, cell with vacuum): 99 s on 16 vCPUs (AMD EPYC).", "Together these used 4.1 vCPU-hours.", "These runs were for 5 cuts of its faces together."]}}